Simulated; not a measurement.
{"formula": "Li2ZnGe", "space_group": "F-43m", "property": "an insulator's band gap by Slater's half-occupation idea, a semilocal stand-in for GW", "method": {"name": "the DFT-1/2 method, starting from the crystal as relaxed in r²SCAN", "program": "VASP 6.6.1; Quantum ESPRESSO 7.5 for the free atoms' tabulated potentials", "run_in": "PBEsol-1/2", "in_general": "Ferreira, Marques and Teles's method (2008) adds to PBEsol the change in an atom's potential on losing half an electron, cut off to give the widest gap. It is self-consistent, without spin–orbit coupling. Against Tran and Blaha's measured gaps (2017), ours average 0.3 eV too wide for 32 semiconductors (at worst 1.0), and too narrow for five wide-gap oxides (0.5), seven wide-gap halides (1.0), and copper(I) oxide and halides (0.9). Quantum ESPRESSO's atomic code gives that change in the potential, and VASP the levels. Our own scripts trim the change, add it to the PAW data, choose the shells and radii, and find the band edges.", "caveats": ["Its base functional and its rule for d shells were kept here partly because the alternatives overshot measured gaps further, and this crystal may have been among those compared."]}, "structure": {"cell": {"a": 6.099}, "sites": [["Li", "4a", 0, 0, 0], ["Li", "4c", 0.25, 0.25, 0.25], ["Zn", "4b", 0.5, 0.5, 0.5], ["Ge", "4d", 0.75, 0.75, 0.75]], "relaxed_in": "r²SCAN", "starting_structure": "a measured one from the Crystallography Open Database"}, "values": {"band_gap_in_PBEsol-1/2_in_eV": 0.99, "excess_of_the_least_direct_gap_over_the_band_gap_in_PBEsol-1/2_in_eV": 0.24}, "notes_on_the_results": {"notes": ["Band gap in PBEsol-1/2, by VASP, on the structure that r²SCAN gave: 0.99 eV, indirect, from Γ to L. The least direct gap is 1.23 eV, at Γ.", "In plain PBEsol, the valence top's projection on the atoms' orbitals is 79% Ge p and 14% Zn d. Half an electron was taken from Ge 4p.", "The radius was scanned on a coarser k-mesh, where plain PBEsol gives no gap. With Ge 4p's potential cut off at 1.90, 2.22 and 2.60 Å, the gap is 0.95, 1.02 and 0.73 eV, so 2.11 Å was taken, at the peak of a curve through those.", "With the correction, the projection is 79% Ge p and 15% Zn d at the valence top, and 42% Zn s and 34% Ge s at the conduction bottom. Only 56% of the bottom projects on the atoms' orbitals, so much of it lies outside their spheres, which those shares don't show.", "Band gap in r²SCAN itself, by our DFT code in the ground state: 0.29 eV, indirect, from Γ to X."]}, "run_times": {"this_calculation": ["VASP, PBEsol-1/2 ground state and band-edge search, with the coarser runs that choose the correction (4 atoms, 7×7×7 k-mesh): 39 s on 16 vCPUs (AMD EPYC)."]}}